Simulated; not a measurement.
{"formula": "TiTaTe4", "space_group": "C2/m", "property": "optical response and colour of a metal", "method": {"name": "r²SCAN+rVV10", "program": "dft", "known_error": "In our tests on 21 metals, its reflectance near 633 nm missed the measured one by 4 percentage points in the median, but by 19 to 28 in copper, TiN and AuAl₂, and in an earlier test by 38 in VN."}, "notes": ["The spectrum is that of independent particles, without local fields or spin–orbit coupling. The free electrons' damping isn't calculated, but taken as 0.1 eV. The transitions between bands are smeared by 0.1 eV, and their lifetimes, which would smooth peaks and dips, are left out.", "A reflectance is a flat surface's at normal incidence, and the colour is that of its mirror reflection in daylight. They and ε are means over polarisations. The film is free-standing and has that mean ε, and the sunlight is AM1.5G. The sphere is far smaller than the wavelength, and a value for a range is a mean over photon energy. The dip is the lowest clear local minimum from 390 to 750 nm, and its place is only rough.", "Local fields would change ε most for light polarised perpendicular to its layers.", "The lowest plasmon is taken as the first energy at which ε₁ rises through zero with an ε₂ under 2, or under 5 if that zero is sharp. The strongest peak of energy loss can lie far higher. Over 8 eV ε₁ often grazes zero, so the plasmon can be many eV wide, and another zero could have counted. Its energy hasn't been tested against measurement."], "structure": {"cell": {"a": 15.029, "b": 3.744, "c": 6.489, "beta": 115.63}, "sites": [["Ti", "2a", 0, 0, 0], ["Ta", "2d", 0, 0.5, 0.5], ["Te", "4i", 0.1294, 0, 0.4601], ["Te", "4i", 0.3718, 0, 0.0361]], "relaxed_in": "r²SCAN+rVV10", "starting_structure": "a calculated one from the Open Quantum Materials Database"}, "values": {"unscreened_plasma_energy_of_free_electrons_eV": 3.49, "least_unscreened_plasma_energy_over_polarisations_eV": 1.46, "polarisation_of_plasmon_and_onset": "in the direction in which the crystal conducts best", "lowest_plasmon_eV": 18.0, "interband_onset_eV": null, "reflectance_percent": {"450 nm": 33, "550 nm": 30, "633 nm": 36, "650 nm": 38}, "permittivity_at_633_nm": {"ε1": 3.4, "ε2": 6.2}, "dip_in_reflectance": {"wavelength_nm": 560, "reflectance_percent": 29}, "interband_ε2": {"0.5 eV": 30, "0.75 eV": 20, "1 eV": 18, "1.25 eV": 12, "1.5 eV": 10, "2 eV": 6.0, "3 eV": 8.2, "5 eV": 9.1}, "colour_CIELAB": {"L*": 63, "a*": 4, "b*": -2, "C*": 4}, "sunlight_absorbed_by_an_opaque_piece_percent": 56, "daylight_through_a_10_nm_film_percent": 52, "width_of_hyperbolic_range_eV": 0.0, "absorption_of_a_small_sphere_in_water_um2_per_um3": {"400 to 700 nm": 16, "700 to 1350 nm": 7.7}, "mean_interband_ε2_from_800_to_2500_nm": 17}, "ground_state": {"method": "r²SCAN+rVV10", "program": "dft", "energy_above_hull_meV_per_atom": 18, "magnetic_order": "none"}, "notes_on_the_results": {"notes": ["The free electrons' plasma energy is 3.49 eV (4.2 along c, 4.1 along b and 1.5 perpendicular to the bc plane). The plasmon is given for light polarised in the direction in which the crystal conducts best. That polarisation's ε₁ first rises through zero at 2.01 eV, but with an ε₂ of 6.3 that is too damped to count as a plasmon. The lowest zero that is sharp, or has little loss, is the plasmon at 18.00 eV.", "Up to 8 eV, the mean ε₂ of the transitions between bands has a local peak of 11 at 3.7 eV. For light polarised in the direction in which the crystal conducts best, the ε₂ of the transitions between bands is already over 1 at 0.3 eV, the lowest energy that is looked at, so no onset is given. A clear window, in which it stays under 1 just above the plasmon, is looked for only where the plasmon lies under 5 eV.", "At 633 nm, by axis, ε is −0.68 + 6.6i along c, −0.43 + 6.3i along b and 11 + 5.7i perpendicular to the bc plane. Depending on the polarisation, the reflectance runs from 33 to 38%, a contrast of 5 points.", "Between 0.5 and 5 eV, a small sphere of it in water absorbs with its most prominent peak at 1.92 eV, where its cross-section for each volume is 20 μm² per μm³ and ε is −1.1 + 6.5i for the polarisation that absorbs most. By 5 eV that cross-section has risen further, to 51. The sphere's plasmon needs ε₁ near −3.5 and a small ε₂.", "From 4.85 eV to 6.91 eV, ε₁ is negative for one polarisation and positive for another, and that is the widest of several such stretches. But to count as hyperbolic it has to be larger in size than ε₂ in both, and no such range is 0.05 eV wide. Within that stretch it comes nearest at 6.00 eV, where ε is −1.3 + 5.6i along b and 3.1 + 9.5i nearly perpendicular to the bc plane."]}, "run_times": {"this_property": ["r²SCAN+rVV10 single point with independent-particle optics (6 atoms, 384 k-points, 102 bands, k·p interpolation between the k-points): 1.7 min on 4 vCPUs (AMD EPYC)."]}}